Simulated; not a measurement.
{"formula": "CoTa2S6", "space_group": "C2/m", "property": "electric field gradients and quadrupole couplings", "method": {"name": "r²SCAN+rVV10", "program": "dft", "known_error": "In our tests on 74 crystals, none a known magnet or with a U, 83 quadrupole couplings lay typically 10% from the measured ones, but small ones can be far off, and in four salts with nearly degenerate d orbitals Fe's Mössbauer splittings were mostly 1.6 to 3 times too large."}, "notes": ["The gradients are for atoms at rest. Vzz is the tensor's principal value of largest size. A coupling is the size of eQVzz/h, for the isotope's tabulated quadrupole moment Q (Stone, IAEA, INDC(NDS)-0833, 2021). A site's number counts its element's sites in the structure's order.", "Spin–orbit coupling is left out, which can move the gradients at and beside Ta. In our tests it moved some heavy elements' by next to nothing, and Bi's in Bi₂Se₃ by over half.", "The remaining notes are on the crystal's structure and ground state.", "r²SCAN's large moments can open a gap in a chalcogenide or pnictide of Fe, Co or Ni that is really a metal, as FeSe is, though a real gap may also be over twice as wide.", "r²SCAN+rVV10 can choose the wrong magnetic order, or give one to a crystal that really has none."], "caution": "The crystal's structure or ground state is in some doubt; see the notes after the results.", "structure": {"cell": {"a": 11.974, "b": 3.266, "c": 9.921, "beta": 117.67}, "sites": [["Co", "2a", 0, 0, 0], ["Ta", "4i", 0.3153, 0, 0.7083], ["S", "4i", 0.0089, 0, 0.2273], ["S", "4i", 0.2072, 0, 0.1182], ["S", "4i", 0.3423, 0, 0.4627]], "relaxed_in": "r²SCAN+rVV10", "starting_structure": "a calculated one from the Alexandria database"}, "values": {"sites": {"Co": {"Vzz_1e21_V_per_m2": 8.86, "asymmetry": 0.64, "Vzz_axis": "at 70° to its shortest bond (to S)", "isotope": "59Co", "quadrupole_coupling_size_MHz": 90.0, "highest_NQR_line_MHz": 18.4}, "Ta": {"Vzz_1e21_V_per_m2": -15.3, "asymmetry": 0.56, "isotope": "181Ta", "quadrupole_coupling_size_MHz": 1169, "highest_NQR_line_MHz": 242}, "S1": {"Vzz_1e21_V_per_m2": -5.99, "asymmetry": 0.61, "isotope": "33S", "quadrupole_coupling_size_MHz": 10.1, "highest_NQR_line_MHz": 5.33}, "S2": {"Vzz_1e21_V_per_m2": -3.38, "asymmetry": 0.71, "isotope": "33S", "quadrupole_coupling_size_MHz": 5.67, "highest_NQR_line_MHz": 3.06}, "S3": {"Vzz_1e21_V_per_m2": 1.69, "asymmetry": 0.25, "isotope": "33S", "quadrupole_coupling_size_MHz": 2.84, "highest_NQR_line_MHz": 1.43}}}, "ground_state": {"method": "r²SCAN+rVV10", "program": "dft", "energy_above_hull_meV_per_atom": 48, "magnetic_order": "antiferromagnetic", "kind_of_order_is_decided_in_this_method": false}, "notes_on_the_results": {"notes": ["By Löwdin's projections, Co's d orbitals hold 7.76 electrons, and dxy + dx²−y² − (dxz + dyz)/2 − dz² is +0.05, with z along the axis of Vzz. These counts move charge from anions to cations, so they compare only between sites with like neighbours, and to about 0.03 electron. A positive imbalance makes Vzz more positive, but uneven p orbitals, which aren't counted, often outweigh it.", "The gradients are those of the magnetic state, whose order, uneven filling of the orbitals or slight distortion can give a site a gradient or an asymmetry that the structure's symmetry forbids. Where it makes a site's atoms differ, the largest is given. Vzz runs from −15.3 to −13.4 at Ta, from −3.38 to −3.15 at S2 and from +1.54 to +1.69 at S3. An NQR line leaves out the hyperfine field of that order, which would split it.", "The remaining notes are on the crystal's structure and ground state.", "In its magnetic order, a distortion strains the crystal by up to 1.8% and shifts atoms by up to 0.10 Å, which is averaged out in the structure that is given.", "The ground state's band edges weren't searched for again with spin–orbit coupling, so its gap with that may be too wide."]}, "run_times": {"this_property": ["r²SCAN+rVV10 single point with electric field gradients (36 atoms, 200 k-points, spin-polarised): 5.2 min on 16 vCPUs (AMD EPYC).", "r²SCAN+rVV10 single point (36 atoms, 200 k-points, spin-polarised): 8.7 min on 16 vCPUs (AMD EPYC).", "Together these used 3.7 vCPU-hours."]}}